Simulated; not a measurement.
{"formula": "Ce2PBr2", "space_group": "P-3m1", "property": "magnetic ground state among collinear orders", "method": {"name": "r²SCAN+rVV10", "program": "dft", "known_error": "On compounds of Ce, Yb and the actinides in our tests, it told rightly whether a magnet has a net moment or is an antiferromagnet in 29 of 41, and gave moments to 30 of 43 that have no magnetic order. Its competing phases and elements may have used any of our builds. Put on one zero, their energies agreed within 0.13 meV per atom in nine of ten, but about one magnetic run in fifty ended in another state."}, "notes": ["The moments are spins alone, and a site's is that within a sphere whose radius is about 0.4 of its atom's shortest bond.", "The polarisation is averaged over about 0.1 eV.", "r²SCAN leaves the 4f electron of trivalent Ce at the Fermi level, which can make an insulator a metal. A partly filled 4f shell has several states in r²SCAN, and a calculation can end in one that is up to 0.1 eV per atom above the lowest.", "Without a U, r²SCAN+rVV10 can turn an insulating oxide or halide with moments into a metal.", "r²SCAN+rVV10 can give a metal moments that are too large, or that the real one lacks, and can choose the wrong order.", "The moment on Ce is the spin alone, without the orbital moment, which opposes the spin and is usually larger."], "caution": "Some of these results are doubtful; see the notes after them.", "structure": {"cell": {"a": 4.188, "c": 9.991}, "sites": [["Ce", "2d", "1/3", "2/3", 0.1617], ["P", "1a", 0, 0, 0], ["Br", "2d", "1/3", "2/3", 0.6532]], "relaxed_in": "r²SCAN+rVV10", "starting_structure": "a calculated one, made by putting other elements into a structure from the Materials Project or the Crystallography Open Database and relaxing it with the learned potential PET-OMat"}, "values": {"magnetic_order": "ferromagnetic", "kind_of_order_is_decided_in_this_method": false, "net_moment_μB_per_formula_unit": 2.2, "magnetisation_T": 0.17, "site_moments_μB": {"Ce": 1.01}, "spin_polarisation_at_fermi_level_percent": 26, "list_of_orders": [{"order": "spins opposed in none of the Ce–Ce pairs at 4.03 Å, none at 4.19 Å and all at 7.18 Å", "energy_meV_per_magnetic_atom": -0.2}, {"order": "parallel spins", "energy_meV_per_magnetic_atom": 0}, {"order": "spins opposed in 1/3 of the Ce–Ce pairs at 4.03 Å, 1/3 at 4.19 Å and 2/3 at 7.18 Å", "energy_meV_per_magnetic_atom": 15.4}, {"order": "spins opposed in 2/3 of the Ce–Ce pairs at 4.03 Å, 2/3 at 4.19 Å and 2/3 at 7.18 Å", "energy_meV_per_magnetic_atom": 42}, {"order": "spins opposed in all of the Ce–Ce pairs at 4.03 Å, none at 4.19 Å and all at 7.18 Å", "energy_meV_per_magnetic_atom": 159}]}, "ground_state": {"method": "r²SCAN+rVV10", "program": "dft", "energy_above_hull_meV_per_atom": 0}, "notes_on_the_results": {"notes": ["By their coarse meshes of k-points, the list's energies can be several meV off.", "The magnetic order is undecided, since the lowest states are too close to rank with confidence. One of them has opposed spins and no net moment, and the values are for another.", "This is the lowest state found from 15 collinear starts. The list's distances and energies, per Ce, are from rougher runs with fewer k-points, on the structure relaxed from parallel spins. With the two compared states relaxed and with the full k-points, the best other state lies 0.3 meV per Ce higher. The list leaves out further states, from +42 up."]}}